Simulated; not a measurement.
{"formula": "KLiMn(CO3)(PO4)", "space_group": "P2_1", "property": "electric field gradients and quadrupole couplings", "method": {"name": "r²SCAN+U (U = 1.7 eV on Mn)", "program": "dft", "known_error": "In our tests on 74 crystals, none a known magnet or with a U, 83 quadrupole couplings lay typically 10% from the measured ones, but small ones can be far off, and in four salts with nearly degenerate d orbitals Fe's Mössbauer splittings were mostly 1.6 to 3 times too large."}, "notes": ["The gradients are for atoms at rest. Vzz is the tensor's principal value of largest size. A coupling is the size of eQVzz/h, for the isotope's tabulated quadrupole moment Q (Stone, IAEA, INDC(NDS)-0833, 2021). A site's number counts its element's sites in the structure's order.", "The gradients are those of the magnetic state, whose order, uneven filling of the orbitals or slight distortion can give a site a gradient or an asymmetry that the structure's symmetry forbids. Where it makes a site's atoms differ, the largest is given. An NQR line leaves out the hyperfine field of that order, which would split it.", "The remaining notes are on the crystal's structure and ground state.", "In our tests on oxides, the gap in r²SCAN with a U missed measured ones by 0.5 eV on average, and was about as often too wide as too narrow.", "r²SCAN+U can choose the wrong magnetic order, or give one to a crystal that really has none."], "caution": "Some of these results are doubtful; see the notes after them.", "structure": {"cell": {"a": 5.064, "b": 6.146, "c": 10.355, "beta": 91.43}, "sites": [["K", "2a", 0.1984, 0, 0.2289], ["Li", "2a", 0.179, 0.5337, 0.0709], ["Mn", "2a", 0.2276, 0.0909, 0.632], ["C", "2a", 0.2641, 0.1768, 0.9031], ["P", "2a", 0.3183, 0.5956, 0.5589], ["O", "2a", 0.1065, 0.1012, 0.8097], ["O", "2a", 0.1427, 0.2399, 0.0039], ["O", "2a", 0.1645, 0.6006, 0.4323], ["O", "2a", 0.2601, 0.399, 0.6475], ["O", "2a", 0.26, 0.7865, 0.6513], ["O", "2a", 0.381, 0.0931, 0.4671], ["O", "2a", 0.4903, 0.6837, 0.1102]], "relaxed_in": "r²SCAN+U (U = 1.7 eV on Mn)", "starting_structure": "a calculated one from the Alexandria database"}, "values": {"sites": {"K": {"Vzz_1e21_V_per_m2": -1.57, "asymmetry": 0.54, "isotope": "39K", "quadrupole_coupling_size_MHz": 2.28, "highest_NQR_line_MHz": 1.2}, "Li": {"Vzz_1e21_V_per_m2": 0.162, "asymmetry": 0.54, "isotope": "7Li", "quadrupole_coupling_size_MHz": 0.157, "highest_NQR_line_MHz": 0.082}, "Mn": {"Vzz_1e21_V_per_m2": 1.51, "asymmetry": 0.54, "Vzz_axis": "towards a neighbouring O", "isotope": "55Mn", "quadrupole_coupling_size_MHz": 12.1, "highest_NQR_line_MHz": 3.45}, "C": {"Vzz_1e21_V_per_m2": 2.99, "asymmetry": 0.39}, "P": {"Vzz_1e21_V_per_m2": -1.98, "asymmetry": 0.3}, "O1": {"Vzz_1e21_V_per_m2": 12.2, "asymmetry": 0.39, "isotope": "17O", "quadrupole_coupling_size_MHz": 7.56, "highest_NQR_line_MHz": 2.21}, "O2": {"Vzz_1e21_V_per_m2": 11.9, "asymmetry": 0.98, "isotope": "17O", "quadrupole_coupling_size_MHz": 7.38, "highest_NQR_line_MHz": 1.96}, "O3": {"Vzz_1e21_V_per_m2": 8.76, "asymmetry": 0.24, "isotope": "17O", "quadrupole_coupling_size_MHz": 5.42, "highest_NQR_line_MHz": 1.61}, "O4": {"Vzz_1e21_V_per_m2": 9.95, "asymmetry": 0.22, "isotope": "17O", "quadrupole_coupling_size_MHz": 6.16, "highest_NQR_line_MHz": 1.83}, "O5": {"Vzz_1e21_V_per_m2": 9.67, "asymmetry": 0.27, "isotope": "17O", "quadrupole_coupling_size_MHz": 5.98, "highest_NQR_line_MHz": 1.77}, "O6": {"Vzz_1e21_V_per_m2": 9.61, "asymmetry": 0.6, "isotope": "17O", "quadrupole_coupling_size_MHz": 5.95, "highest_NQR_line_MHz": 1.68}, "O7": {"Vzz_1e21_V_per_m2": -12.5, "asymmetry": 0.86, "isotope": "17O", "quadrupole_coupling_size_MHz": 7.73, "highest_NQR_line_MHz": 2.09}}}, "ground_state": {"method": "r²SCAN+U", "program": "dft", "energy_above_hull_meV_per_atom": 14, "magnetic_order": "antiferromagnetic"}, "notes_on_the_results": {"notes": ["By Löwdin's projections, Mn's d orbitals hold 4.96 electrons, and dxy + dx²−y² − (dxz + dyz)/2 − dz² is +0.21, with z along the axis of Vzz. These counts move charge from anions to cations, so they compare only between sites with like neighbours, and to about 0.03 electron. A positive imbalance makes Vzz more positive, but uneven p orbitals, which aren't counted, often outweigh it.", "Where the asymmetry is near 1, Vzz's sign and axis say little.", "The remaining notes are on the crystal's structure and ground state.", "The electrons with a U may settle in several states, and this is the lowest that a search found in this cell."]}, "run_times": {"this_property": ["r²SCAN+U single point with electric field gradients (48 atoms, 60 k-points, spin-polarised): 2.5 min on 16 vCPUs (Intel Xeon).", "r²SCAN+U single point (48 atoms, 60 k-points, spin-polarised): 97 s on 16 vCPUs (AMD EPYC).", "Together these used 66 vCPU-minutes."]}}